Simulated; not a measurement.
{"formula": "Li2TlMnCl6", "space_group": "P-1", "property": "effective masses", "method": {"name": "r²SCAN+U+rVV10 without spin–orbit coupling or phonons, as the bare bands' conductivity masses, averaged over each edge's carriers at 300 K", "program": "The DFT code and BoltzTraP2 26.3.1", "known_error": "We have no test on magnets, whose masses depend strongly on the functional and the U."}, "notes": ["A carrier's mass is the harmonic mean over directions.", "The distance to the next band is the least at one k-point, among the states within 0.1 eV of the edge.", "A density-of-states mass is that of one band with both spins which would hold as many carriers.", "The moments are held in their order, which a real crystal may have lost at 300 K. Another order, even of nearly the same energy, can halve or double a heavy mass.", "These masses can depend strongly on the U, and with the same U two codes differed by a quarter in one of our tests. Real carriers in such a crystal may hop as small polarons, which are left out.", "Coordinates of k are in the reciprocal axes of the conventional cell.", "The remaining notes are on the crystal's structure and ground state.", "In our tests on five chlorides and bromides, the gap in r²SCAN with a U was up to 1.5 eV too narrow.", "r²SCAN+U+rVV10 can choose the wrong magnetic order, or give one to a crystal that really has none."], "caution": "Some of these results are doubtful; see the notes after them.", "values": {"electron_mass_mₑ": 1.7, "electron_masses_by_direction_mₑ": {"at 17° from b": 0.99, "at 18° from [10−1]": 1.6, "at 13° from [1−11]": 8.5}, "electron_density_of_states_mass_mₑ": 1.5, "effective_density_of_conduction_states_at_300_K_per_cm3": 4.6e+19, "conduction_bottom_at": "zone-boundary point k = (0.5, 0, 0)", "distance_to_the_next_conduction_band_of_its_spin_eV": 4.23, "distance_to_the_conduction_bottom_of_the_other_spin_eV": 2.69, "hole_mass_mₑ": 1.0, "hole_masses_by_direction_mₑ": {"at 12° from [1−11]": 0.51, "at 11° from [110]": 1.6, "at 25° from [1−1−1]": 2.5}, "hole_density_of_states_mass_mₑ": 0.81, "effective_density_of_valence_states_at_300_K_per_cm3": 1.8e+19, "valence_top_at": "zone-boundary point k = (0.5, 0, 0.5)", "distance_to_the_next_valence_band_of_its_spin_eV": 0.91, "distance_to_the_valence_top_of_the_other_spin_eV": 0.62}, "structure": {"cell": {"a": 6.14, "b": 6.204, "c": 8.17, "alpha": 69.66, "beta": 66.52, "gamma": 62.71}, "sites": [["Li", "2i", 0.1546, 0.166, 0.488], ["Tl", "1a", 0, 0, 0], ["Mn", "1h", 0.5, 0.5, 0.5], ["Cl", "2i", 0.1197, 0.4449, 0.6844], ["Cl", "2i", 0.2465, 0.8871, 0.3038], ["Cl", "2i", 0.4445, 0.7494, 0.6811]], "relaxed_in": "r²SCAN+U+rVV10 (U = 1.7 eV on Mn)", "starting_structure": "a calculated one from the Alexandria database"}, "ground_state": {"method": "r²SCAN+U+rVV10", "program": "dft", "energy_above_hull_meV_per_atom": 69, "magnetic_order": "ferromagnetic", "kind_of_order_is_decided_in_this_method": false}, "notes_on_the_results": {"notes": ["The gap of these bands, 0.20 eV, is well under HSE06's, 1.13, but HSE06 can overstate the gaps of such compounds, so either may be the nearer.", "The real crystal may be a metal, without these band edges.", "The remaining notes are on the crystal's structure and ground state.", "The magnetic order is undecided, since the lowest states are too close to rank with confidence.", "The gap depends on the order: in r²SCAN+U+rVV10 and on the same k-points, another state, with opposed spins and no net moment, has a gap that is 0.18 eV wider."]}, "run_times": {"this_property": ["r²SCAN+U+rVV10 single point with band energies, 5 runs (10 atoms, 180 k-points, spin-polarised): from 19 s (bands at 294 k-points) to 43 s (bands at 264 k-points) on 16 vCPUs, summing to 2.8 min.", "BoltzTraP2, band interpolation and Boltzmann transport (10 atoms, 2 bands, 641 irreducible k-points): 7 s on 4 vCPUs (AMD EPYC).", "Together these used 45 vCPU-minutes."]}}